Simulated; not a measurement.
{"step": "CHCCH* → CHC* + CH*", "face": "TaSi₂(10-12)", "about": "Part of a network of reactions for the thermal atomic layer deposition of TaSi2 on itself. The slab was cut from the crystal at rev-vdW-DF2's lattice (a = 4.800, c = 6.586 Å), and is 7.6 Å thick, with its lowest 52% of atoms held and Si outermost. In rev-vdW-DF2 it had the lowest surface energy of 24 endings of 6 low-index faces that aren't polar, each in its smallest cell, at chemical potentials midway between those of the film's equilibria with its two neighbouring solids. In rev-vdW-DF2's tests of this slab with Cl, CO and an adatom, a finer k-mesh than the energies' moved an energy of adsorption by up to 0.009 eV (0.6%), a wider cell (where the site was the same) by 0.01 eV (0.7%), and more held layers by 0.06 eV (3.8%), where the percentages are of those energies' mean size.", "method": "Plane-wave PAW DFT in our DFT code. rev-vdW-DF2 made the structures and vibrations, from starts that learned potentials proposed, and r²SCAN+rVV10, optB88-vdW and RPBE are single points on those structures. optB88-vdW is close kin to rev-vdW-DF2, so their agreement shows little, and RPBE has no dispersion, so it binds large fragments too weakly. A star marks what is adsorbed. Each fragment is alone in its cell on a clean face, where a film that grows is crowded and rough. Energies are electronic, with no zero-point energy unless they say so. The slab is Ta27Si60, with its lowest 45 atoms held, in a cell of 1.53 nm² by 22.5 Å, with a dipole correction. Its k-mesh is 2×2 shifted for structures and 3×3 shifted for energies, which are extrapolated from a Gaussian smearing of 0.2 eV. Each energy had a search for lower electronic states. rev-vdW-DF2's also tested for a magnet, and the other methods have spin only where it found one. Wavenumbers are with the slab held still, so by the reduced mass the stretch of a bond to one of its atoms is too low, by up to about half where that atom is much the lighter. Reactants and products are each at their lowest found, and apart, from runs that aren't among those timed here. Atoms count as bonded within 1.22 times the sum of their covalent radii plus 0.1 Å, and hollows of different stacking aren't told apart.", "search": "The learned potential PET-MAD began 18 scans and 40 guesses with the bonds half made, and refined the lowest, which it also tried at 24 other places. Another learned potential climbed from 32 copies of the lowest tops. DFT tried 2 of the lowest paths, and a lower one may exist. Moves between sites and conformers are taken to be faster than the step. One calculator jumped between all these structures, which is the likely cause of any warning on its trajectory's energy.", "known_errors": ["Against 15 barriers of small molecules on Ru, Rh, Ir and NiAl, derived from measurements (three are those of functionals that match molecular beams, one of them RPBE), the mean absolute error was 0.41 eV (46% of the mean size) in rev-vdW-DF2, 0.50 (55%) in r²SCAN+rVV10, 0.35 (39%) in optB88-vdW and 0.16 (18%) in RPBE. On average rev-vdW-DF2 put the 7 from the gas 0.56 eV (77%) too low, the 5 splittings on the surface 0.29 eV (31%) too low and the 3 recombinations 0.28 eV (22%) too high. In rev-vdW-DF2, 29 differences between them of over 0.2 eV (0.87 on average) were 58% off, and 86% had the right sign. So rev-vdW-DF2 missed our pass mark (0.2 eV and 25%, with differences under 50% off and 85% right in sign). RPBE met it. Trends between faces are barely tested. No measured case had a halogen, a precursor or a large ligand, or was on Mo or a silicide.", "A random 162 steps were searched again on PET-MAD alone, about three times as hard and from another seed. In rev-vdW-DF2 its top was over 0.1 eV lower (about 14% of a typical barrier) in 24, and that much higher in 11. Only 10 of the lower ones were converged saddles that lead to the products, and those were at most 0.5 eV lower.", "As a test of the program alone, VASP made r²SCAN+rVV10 single points on the same structures for 1099 steps of smaller fragments without spin. Its barriers differed from our DFT code's by a mean 0.004 eV (0.6% of their mean size), and by at most 0.03."], "outcome": "The top is a saddle that was converged on DFT's forces, with a negative curvature along its mode. DFT relaxations from its two sides gave the structures before and after it. Those could stop at 0.05 eV/Å, so either may be a shelf and no true minimum.", "top_above_the_reactants_eV": {"rev-vdW-DF2": 1.17, "r²SCAN+rVV10": 1.2, "optB88-vdW": 1.18, "RPBE": 1.22, "range": "0.05 eV, 4% of their mean size (0.03 eV without RPBE)"}, "reaction_energy_eV": {"rev-vdW-DF2": -0.22, "r²SCAN+rVV10": -0.33, "optB88-vdW": -0.24, "RPBE": -0.2, "range": "0.13 eV, 53% of their mean size (0.11 eV without RPBE)", "signs": "agree"}, "rates": {"about": "By transition-state theory, at kT/h over the highest in free energy of the top and the two sides, with no tunnelling, diffusion or count of equivalent paths. Where two fragments meet, a constant is per site, and is to be multiplied by both coverages. The adsorbate's atoms vibrate harmonically on a rigid slab, with imaginary modes and those under 50 cm⁻¹ raised to that, which understates the entropy of what is loosely bound.", "°C": [200, 300, 400], "forward": {"rev-vdW-DF2_zero_point_change_to_the_top_eV": -0.07, "rev-vdW-DF2_prefactor_over_the_top_at_300_°C_per_s": "7.7e+12", "log10_rate_constant_per_s": {"rev-vdW-DF2": [1.1, 3.2, 4.7], "r²SCAN+rVV10": [0.9, 3.0, 4.5], "optB88-vdW": [1.0, 3.1, 4.6], "RPBE": [0.6, 2.8, 4.4], "range": [0.5, 0.4, 0.3], "range_without_RPBE": [0.2, 0.2, 0.2]}}, "backward": {"rev-vdW-DF2_zero_point_change_to_the_top_eV": -0.05, "rev-vdW-DF2_prefactor_over_the_top_at_300_°C_per_s": "1.2e+13", "log10_rate_constant_per_s": {"rev-vdW-DF2": [-1.3, 1.3, 3.1], "r²SCAN+rVV10": [-2.7, 0.1, 2.0], "optB88-vdW": [-1.7, 1.0, 2.8], "RPBE": [-1.6, 1.0, 2.8], "range": [1.4, 1.2, 1.1], "range_without_RPBE": [1.4, 1.2, 1.1]}}}, "in_rev-vdW-DF2": {"apart": {"CHCCH*": "C to 1 Si and 1 Ta (×2); C to 2 Ta", "CH*": "C to 2 Si and 1 Ta", "CHC*": "C to 2 Si and 1 Ta; C to 1 Si and 1 Ta"}, "along_the_path": {"before": {"eV_against_the_top_on_the_structures_mesh": -0.29, "parting_C1–C3_Å": 1.43, "bonded": "C to 1 Si and 1 Ta (×2); C to 2 Ta"}, "top": {"eV_against_the_top_on_the_structures_mesh": 0.0, "parting_C1–C3_Å": 1.93, "bonded": "C to 2 Si and 1 Ta; C to 2 Ta; C to 1 Si and 1 Ta"}, "after": {"eV_against_the_top_on_the_structures_mesh": -0.18, "parting_C1–C3_Å": 2.46, "bonded": "C to 2 Si and 1 Ta; C to 2 Ta; C to 1 Si and 1 Ta"}}, "at_the_top": {"bonds_to_the_slab_Å": {"C1–Si(s)": [1.89, 1.96], "C1–Ta(s)": [2.36], "C3–Ta(s)": [2.09, 2.27], "C4–Si(s)": [1.91], "C4–Ta(s)": [2.3]}, "own_bonds_Å": {"C1–H2": 1.1, "C1–C3": 1.93, "C3–C4": 1.41, "C4–H5": 1.09}, "bader_charge_e": -2.83, "bader_charges_e": {"C1": -1.43, "H2": 0.09, "C3": -0.68, "C4": -0.87, "H5": 0.07}, "work_function_eV": {"clean": 4.94, "with_it": 4.62}, "d_band_centre_of_the_bonded_atoms_when_clean_eV": 0.59, "largest_move_of_a_slab_atom_Å": 1.24, "wavenumbers_cm-1": "283i 286 355 405 425 543 559 582 670 837 939 1027 1202 3023 3031", "structure_Å": "C1 0.00 0.00 0.33; H2 0.21 -0.06 1.40; C3 1.33 -1.35 -0.03; C4 2.57 -1.20 0.62; H5 2.75 -1.47 1.66; Ta(s) -0.13 -1.46 -1.52; Si(s) 0.70 1.45 -0.65; Si(s) -1.94 -0.13 0.06; Ta(s) 2.85 -2.54 -1.22; Si(s) 3.68 0.03 -0.33"}}, "notes_on_the_results": {"doubts": ["CHCCH* moves an atom of the slab by 1.07 Å, so it doesn't simply lie on the face as that was cut.", "The top moves an atom of the slab by 1.24 Å, so it doesn't simply lie on the face as that was cut."]}, "run_times": ["a search for a fragment's poses with the learned potential PET-MAD (92 atoms): 487 s on 16 vCPUs (AMD EPYC).", "a search for a step's saddles with the learned potential PET-MAD (92 atoms): 812 s on 16 vCPUs (Intel Xeon).", "rev-vdW-DF2 search for a saddle and its ends in our DFT code, with the learned potential PET-MAD choosing the steps (92 atoms): 529 s on 16 vCPUs (AMD EPYC).", "rev-vdW-DF2 relaxation of a slab in our DFT code (87 atoms): 36 s on 16 vCPUs (AMD EPYC).", "rev-vdW-DF2 single point on a slab in our DFT code, with a search for lower electronic states, 3 runs (87 to 92 atoms): 24 to 279 s each on 16 vCPUs (AMD EPYC, Intel Xeon).", "r²SCAN+rVV10 single point on a slab in our DFT code, with a search for lower electronic states, 2 runs (87 to 92 atoms): 109 to 282 s each on 16 vCPUs (AMD EPYC, Intel Xeon).", "optB88-vdW single point on a slab in our DFT code, with a search for lower electronic states, 2 runs (87 to 92 atoms): 45 to 87 s each on 16 vCPUs (AMD EPYC, Intel Xeon).", "RPBE single point on a slab in our DFT code, with a search for lower electronic states, 2 runs (87 to 92 atoms): 39 to 405 s each on 16 vCPUs (AMD EPYC, Intel Xeon).", "searches for saddles and their ends with a learned potential, and not DFT (92 atoms): 27 s on one shared H100.", "rev-vdW-DF2 force constants of an adsorbate by finite differences in our DFT code (92 atoms): 2,176 s on 16 vCPUs (Intel Xeon)."]}